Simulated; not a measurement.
{"defect": "a vacancy of O", "passivant": "F", "place": "1.4 Å into the amorphous SiO₂ from interface 2, the N face, (000-1), of GaN under SiO₂", "stack": "SiO₂ on the polar faces of GaN", "series": ["the passivants of one O vacancy (at O246, a vacancy of O) in a stack of SiO₂ on the polar faces of GaN, by the passivant"], "model": "The clean cell has 266 atoms and is 11.5 × 11.5 Å in the plane. It repeats 12 Å of GaN and 13 Å of amorphous SiO₂, with no vacuum. In the plane the GaN has r²SCAN's lattice constant (a = 3.184 Å). The film is one small, fully bonded network of about 2.3 g/cm³, which stands in for the glass. Interface 1 has 12 Ga–O bonds to the film. Interface 2 has seven N–Si and four N–Ga bonds to the film, with four Ga atoms in the film beside it. Both faces' bonding was chosen by counting electrons, to fill every bond and to offset the crystal's polarisation. The cell has one threefold Ga atom and three threefold O atoms. The cell is one of 48 networks that were annealed by switching bonds under a model of springs, with six H atoms on chosen sorts of site. The learned potential PET-MAD relaxed the lowest, and r²SCAN chose among eight for a low energy, a clean gap, a small field in the channel and a usual density. The cell was aged until 47 anneals and pushes with PET-MAD proposed nothing that r²SCAN put 0.01 eV lower. r²SCAN then relaxed its atoms and its period. A real interface has many local structures, and this is only one.", "method": "Plane-wave PAW DFT in our DFT code, with waves that fade out about a cutoff of 510 eV and end at 561, the one k-point (¼, ¼, ¼) and 0.01 eV of Gaussian smearing. The meta-GGA r²SCAN and the screened hybrid HSE06 each relaxed all the atoms, at a fixed lattice. The learned potential PET-MAD, which knows no charge, relaxed 48 starts of the bare defect and 88 with the passivant, and proposed their forms. Rough neutral single points, and then the relaxed states' orbitals, suggested which charges could be stable with the Fermi level between about -1.0 and 4.8 eV on HSE06's scale below. No charge past ±4 was tried, nor past ±2 in a cell that differs from the clean one only by an O atom or an added H. r²SCAN relaxed the likeliest forms, and any that were built by rule, with the charge +2, +1 or 0 when bare and +1, 0 or −1 with the passivant. In each charge that the bare defect or the passivated one held, it also relaxed any new form among the lowest two that another learned potential found from those forms and 32 or more distortions. For the bare and the passivated defect that search had two rounds, whose starts and forms are counted together, repeats included. The second had more and other distortions, and handed up to twice as many forms to r²SCAN. HSE06 relaxed the lowest of them, and further starts. Each charge's lowest state was then solved again with a free spin and a search for lower electronic states. A charge counts only if it stays at the defect, and its periodic images are removed by this study's own solution of Komsa and Pasquarello's model for layered dielectrics. The single points are only of the charges that HSE06 holds. So small a cell can't show a shallow level. A layer's band edges are calculated apart, in the same functional on a k-mesh, and lined up by the potential at its inner atoms. They are the bulk material's, and lack a thin layer's confinement, though a monolayer's are those of the lone sheet. A crystal's have r²SCAN's shift from spin–orbit coupling, which nothing else has, and a glass's lie in the tails of its bands. No energy has vibrations or temperature.", "known_errors": "Against 10 measured activation energies of H₂'s reaction with dangling bonds and of the H's loss, with zero-point terms, HSE06 was 0.35 eV off on average (16% of their size). That missed our marks, but beat predicting no change between like cases. The others' mean misses were: HISS 0.36 eV (17%), r²SCAN 0.39 eV (18%). At the Si and Ge of a channel, its barriers counted from H₂ in the gas were on average 0.33 eV too low (21%), and its energies to free an H atom 0.48 eV too high (18%). Some of the measured barriers count from H₂ dissolved in the oxide, which could move that first error by 0.1 eV (6%) either way. Those are all in Si, SiGe, SiC or SiO₂, and no other material's, passivant's or step's energy was checked. r²SCAN's anharmonic X–H stretches were on average 2.6% from 12 measured ones, some of them on free surfaces. That failed our check, as it did no better between like cases than predicting no change. Against 10 measured levels of dangling bonds at Si and SiC under SiO₂, HSE06 was 0.58 eV off on average (28% of the gap). That failed our check, as it did no better between like cases than predicting no change. On Si its +1/0 levels were on average 0.31 eV too low (28%), and its 0/−1 levels 0.13 eV too high (12%). On SiC those of a C adatom over a second-layer C, which may not be the measured centre, were 2.01 eV too high (62%). On the hollow site, which was tried afterwards, its +1/0 level was 0.43 eV too low (13%), and its 0/−1 level 0.92 eV too high (28%). Against 46 measured levels of main-group defects in bulk crystals, placed in the middle of such stacks' channels, HSE06 gave a value for 43, and was 0.13 eV off on average (7% of the gap). That missed our marks, but beat predicting no change between like cases. Against 24 measured levels of transition metals placed likewise, HSE06 was 0.18 eV off on average (13% of the gap). That passed our check. Against 9 measured levels in insulators, which are less surely assigned, HSE06 gave a value for 7, and was 0.54 eV off on average (8% of the insulator's calculated gap), mostly too low. That missed our marks, but beat predicting no change between like cases. Against 36 measured valence offsets at insulators, HSE06 was 0.73 eV off on average (36% of their size), mostly too low. That missed our marks, but beat predicting no change between like cases. HSE06's isotropic hyperfine couplings were a median of 22% from 9 measured ones. That missed our marks, but beat predicting no change between like cases. This stack's HSE06 barrier for holes from GaN into amorphous SiO₂, at its (0001) face, is 1.16 eV (53%) under the median of 4 laboratories' measurements, which span 1.4 eV. This stack's HSE06 barrier for holes from GaN into amorphous SiO₂, at its (000-1) face, is 1.60 eV (60%) under the median of 2 laboratories' measurements, which span 1.1 eV. This stack's HSE06 barrier for electrons from GaN into amorphous SiO₂, at its (0001) face, is 0.31 eV (11%) over one laboratory's measurement. This stack's HSE06 barrier for electrons from GaN into amorphous SiO₂, at its (000-1) face, is 1.10 eV (52%) over one laboratory's measurement. A 4×4 k-mesh moved r²SCAN's formation energies of seven defects by up to 0.03 eV (about 1%) in a stack on Si that is 12 Å wide, and a Si vacancy's by 0.18 eV (about 5%) in one of 11 Å. The search for forms had one round unless the method says two, and it can miss a lower one, above all in a glass. After one round, a harder search put some charge over 0.1 eV lower in r²SCAN in 18 of 70 random defects, by 0.55 eV on average (19% of those formation energies) and up to 1.3. After two, a third round did so in 8 of 50 others, by 0.47 eV on average (23% of those formation energies) and up to 1.0. A state with fewer than two unpaired electrons had our DFT code's light search for lower electronic states, and its standard one lowered none of 180 such states. In 139 defects, VASP's r²SCAN levels on the same structures differed by 0.02 eV on average (0.8% of the first layer's HSE06 gap). In 73 cases drawn at random, a wider search from another seed found a passivated form over 0.1 eV lower in r²SCAN for 21, by up to 3.44 eV (74% of its binding energy). In 69 cases, VASP's r²SCAN binding energy on the same structures differed by 0.03 eV on average (0.5%).", "notes": ["The lone interstitial: In HSE06's charge −1 it brings the new bonds Ga157–O213 and Si186–F267. Charge +1 is lower in part of the gap, with holes in a new bond between two of the stack's anions beside the F.", "At a level outside the gap of GaN, one of the two charges would in time give its carrier to those bands. It stays at the defect here, since this thin cell's gap is wider or its own atoms hold it.", "Bare: In HSE06 these atoms have left their sites in the clean stack, by up to 2.0 Å: in charge +2, O158. The energies and levels of such a charge include that rearrangement.", "Bare: In HSE06's charge +2 the stack has rebonded well beyond the defect, and an atom over 5 Å away has moved by over 1 Å. Its energy and levels include that rearrangement.", "Bare: The defect may have further levels in its own layer's wider gap, since a charge whose orbital lies in the bands of GaN can't be kept on it here.", "With the passivant: The defect may have further levels in its own layer's wider gap, since a charge whose orbital lies in the bands of GaN can't be kept on it here.", "With the passivant: In charge −1 it lies 2.4 Å into the amorphous SiO₂ from interface 2, the N face, (000-1), of GaN under SiO₂.", "Bare: In a separate study of the same states, a cell of twice the area moved HSE06's level +2/+1 by +0.43 eV (13% of the gap). So the levels aren't converged to better than that."], "conventions": "Edges, levels and orbitals count from each functional's own valence edge of GaN, where that layer comes nearest to the bare defect, though a lone interstitial inside that layer counts from the edge at its own place. A built-in field makes that edge vary with depth, which moves any energy that changes the charge. A binding energy is what it takes to remove the passivant, and a reaction energy is negative where passivation gives energy off. An energy at an edge or at mid-gap has the Fermi level there in GaN, and each defect in its lowest held charge. Atoms keep their numbers in the clean stack, added ones follow those, and z runs across the layers. Each near atom is at its periodic image nearest the defect, so a bond may cross the cell's edge. An IAO charge is an atom's charge in our DFT code's intrinsic atomic orbitals.", "band_edges_eV": {"HSE06": {"GaN": {"valence": 0.0, "conduction": 3.21}, "amorphous SiO₂": {"valence": -1.05, "conduction": 6.42}}, "HISS": {"GaN": {"valence": 0.0, "conduction": 4.06}, "amorphous SiO₂": {"valence": -1.29, "conduction": 7.25}}, "TASK": {"GaN": {"valence": 0.0, "conduction": 3.11}, "amorphous SiO₂": {"valence": -0.88, "conduction": 7.61}}, "r²SCAN": {"GaN": {"valence": 0.0, "conduction": 2.36}, "amorphous SiO₂": {"valence": -0.76, "conduction": 5.61}}, "G₀W₀ from HSE06, in the bulk crystal, on HSE06's scale, with no like correction to the defect's levels": {"known_error": "G₀W₀'s edges aren't shown to be better than the hybrids'. It has no vertex terms or vibrations, its gap of Si is 1.41 eV, or 26% over the 1.12 measured at room temperature, and a start from r²SCAN made seven crystals' gaps 6 to 15% narrower.", "GaN": {"valence": -0.8, "conduction": 3.11}}}, "binding_energy_eV": {"against a free F atom": {"with both in charge +1": {"HSE06": 6.34, "HISS": 6.55, "r²SCAN": 6.55}, "with both in charge 0": {"HSE06": 3.71, "HISS": 3.78, "r²SCAN": 4.05}, "at the conduction edge": {"HSE06": 4.4, "HISS": 4.53, "r²SCAN": 4.9}}, "against interstitial F, as found at one place 4.2 Å into the amorphous SiO₂": {"at the conduction edge, with that as the fluoride ion": {"HSE06": 0.3, "r²SCAN": 0.76}}}, "effect on the gap of GaN": {"bare, it has a deep level in the gap; with the passivant, it has the charge +1 across the gap, as a fixed charge or an ionised donor": ["HSE06", "r²SCAN"], "bare, it has a deep level in the gap; with the passivant, it has a deep level in the gap": ["HISS", "TASK"]}, "lowest_held_charges_as_the_Fermi_level_rises_through_that_gap": {"bare": {"HSE06": ["+2", "0"], "HISS": ["+2", "0"], "TASK": ["+2", "0"], "r²SCAN": ["+2", "0"]}, "passivated": {"HSE06": ["+1"], "HISS": ["+1", "−1"], "TASK": ["+1", "−1"], "r²SCAN": ["+1"]}}, "charge_transition_levels_eV": {"bare": {"+2/0": {"HSE06": 2.5, "HISS": 2.82, "TASK": 2.19, "r²SCAN": 1.9}, "+1/0, which are never the lowest together in HSE06": {"HSE06": 1.28, "HISS": 1.56, "TASK": 0.87, "r²SCAN": 0.72}}, "passivated": {"+1/0, which are never the lowest together in HSE06": {"HSE06": 3.9, "HISS": 4.32, "TASK": 3.57, "r²SCAN": 3.21}, "+1/−1": {"HSE06": 3.41, "HISS": 3.81, "TASK": 2.8, "r²SCAN": 2.79}, "0/−1, which are never the lowest together in HSE06": {"HSE06": 2.92, "HISS": 3.31, "TASK": 2.03, "r²SCAN": 2.37}}}, "agreement_of_the_functionals": {"spread_of_the_binding_energy_at_mid-gap": "0.41 eV, or 10% of HSE06's binding energy", "all_give_the_reaction_with_the_elements_one_sign": true}, "bare_at_mid-gap_in_HSE06": [{"charge": "+2", "net_spin_moment_mu_B": 0, "atoms": [{"atom": "Si206", "bonds_angstrom": {"O160": 1.597, "O255": 1.644, "O251": 1.659, "N11": 1.776}, "bond_angles_degrees": [89.6, 103.5, 105.1, 105.5, 115.2, 137.6], "iao_charge_in_the_clean_stack": 1.72}, {"atom": "Si209", "bonds_angstrom": {"O162": 1.571, "O170": 1.59, "O213": 1.67, "N5": 1.802}, "bond_angles_degrees": [105.9, 107.6, 108.5, 109.5, 110.4, 114.9], "iao_charge": 1.7, "iao_charge_in_the_clean_stack": 1.71}, {"atom": "Si192", "bonds_angstrom": {"O253": 1.591, "O251": 1.64, "O172": 1.732, "N13": 1.79}, "bond_angles_degrees": [91.5, 103.6, 109.1, 111.5, 117.5, 119.3], "iao_charge": 1.71}, {"atom": "O255", "bonds_angstrom": {"Si208": 1.625, "Si206": 1.644}, "bond_angles_degrees": [127.8], "iao_charge": -0.9, "iao_charge_in_the_clean_stack": -0.91}, {"atom": "Si205", "bonds_angstrom": {"O216": 1.575, "O167": 1.591, "O158": 1.738, "N1": 1.745}, "bond_angles_degrees": [101.9, 106.0, 107.5, 111.8, 111.9, 116.5], "iao_charge": 1.72}, {"atom": "O213", "bonds_angstrom": {"Si186": 1.636, "Si209": 1.67}, "bond_angles_degrees": [127.8], "iao_charge": -0.91, "iao_charge_in_the_clean_stack": -0.91}], "distances_across_the_defect_angstrom": {"Si206–Si209": 4.12}, "new_bonds_angstrom": {"O158–Si205": 1.74, "Si206–O255": 1.64, "Si209–O213": 1.67}, "broken_bonds_angstrom": {"Si192–O255": 2.55, "Si205–O213": 3.25}, "largest_move_of_a_host_atom_angstrom": {"within 5 Å": 2.31, "beyond": 2.03}, "included_correction_for_periodic_images_eV": 0.63}], "passivated_in_HSE06": [{"charge": "+1", "net_spin_moment_mu_B": 0, "atoms": [{"atom": "F267", "bonds_angstrom": {"Si209": 1.61}, "iao_charge": -0.51}, {"atom": "Si206", "bonds_angstrom": {"O160": 1.557, "O251": 1.637, "O255": 1.664, "N11": 1.767}, "bond_angles_degrees": [90.7, 105.7, 106.4, 109.5, 112.2, 130.6], "iao_charge": 1.71, "iao_charge_in_the_clean_stack": 1.72}, {"atom": "Si209", "bonds_angstrom": {"O170": 1.564, "O162": 1.574, "F267": 1.61, "N5": 1.774}, "bond_angles_degrees": [101.4, 103.5, 108.7, 108.9, 115.0, 117.7], "iao_charge": 1.75, "iao_charge_in_the_clean_stack": 1.71}, {"atom": "Si192", "bonds_angstrom": {"O253": 1.598, "O251": 1.656, "O172": 1.745, "N13": 1.811}, "bond_angles_degrees": [88.8, 105.0, 108.0, 112.3, 117.5, 120.1], "iao_charge": 1.7}, {"atom": "O255", "bonds_angstrom": {"Si208": 1.637, "Si206": 1.664}, "bond_angles_degrees": [125.6], "iao_charge": -0.89, "iao_charge_in_the_clean_stack": -0.91}], "distances_across_the_defect_angstrom": {"Si206–Si209": 3.74}, "new_bonds_angstrom": {"O172–Si192": 1.75, "Si206–O255": 1.66, "Si209–F267": 1.61}, "broken_bonds_angstrom": {"Si192–O255": 2.32}, "largest_move_of_a_host_atom_angstrom": {"within 5 Å": 0.78, "beyond": 0.14}, "included_correction_for_periodic_images_eV": 0.15, "near_atoms_angstrom": {"F267": [0.13, -0.04], "Si209": [-0.67, -1.44, 0.32], "O170": [0.59, -2.07, -0.37], "O160": [1.05, 2.1, -0.3], "Si206": [2.06, 1.11, 0.35], "N5": [-0.62, -1.41, 2.09], "O251": [-0.34, -0.17], "Si179": [-2.06, 1.86, -0.01], "N11": [1.65, 0.88, 2.05], "O249": [-1.2, 2.11, -1.37], "O162": [-2.08, -1.95, -0.15], "N6": [-1.56, 1.84], "Ga23": [1.16, -0.93, 2.73], "Ga21": [-1.98, -0.09, 2.69], "O164": [-3.24, 0.81, -0.24], "Ga24": [0.22, 2.17, 2.58], "Ga169": [2.14, -2.73, 0.24], "Ga161": [-3.56, -0.93, 0.19], "N8": [2.39, -2.3, 2.14], "O255": [3.57, 1.78, 0.15], "Si192": [4.24, -0.44, 0.16], "O172": [4.13, -2.18, -0.01], "N13": [4.61, -0.07, 1.89], "Si208": [3.98, 3.32, 0.52], "O253": [5.31, 0.01, -0.94]}}, {"charge": "0", "net_spin_moment_mu_B": 1, "atoms": [{"atom": "F267", "bonds_angstrom": {"Si209": 1.611}, "iao_charge": -0.51}, {"atom": "Si206", "bonds_angstrom": {"O160": 1.56, "O251": 1.63, "O255": 1.7, "N11": 1.777}, "bond_angles_degrees": [88.3, 103.6, 108.1, 108.6, 109.5, 134.0], "iao_charge": 1.71, "iao_charge_in_the_clean_stack": 1.72}, {"atom": "Si209", "bonds_angstrom": {"O170": 1.557, "O162": 1.559, "F267": 1.611, "N5": 1.771}, "bond_angles_degrees": [101.9, 108.0, 108.7, 110.5, 113.5, 113.5], "iao_charge": 1.75, "iao_charge_in_the_clean_stack": 1.71}, {"atom": "Ga169", "bonds_angstrom": {"O170": 1.831, "O171": 1.895}, "bond_angles_degrees": [85.4], "iao_charge": 0.79, "iao_charge_in_the_clean_stack": 1.16}, {"atom": "N8", "bonds_angstrom": {"Ga20": 1.88, "Ga23": 1.899, "Ga26": 1.907}, "bond_angles_degrees": [107.8, 107.8, 111.2], "iao_charge": -0.86, "iao_charge_in_the_clean_stack": -0.88}, {"atom": "O172", "bonds_angstrom": {"Si196": 1.621, "Si192": 1.645}, "bond_angles_degrees": [131.7], "iao_charge": -0.88, "iao_charge_in_the_clean_stack": -0.87}, {"atom": "Si192", "bonds_angstrom": {"O253": 1.623, "O172": 1.645, "O251": 1.658, "N13": 1.825}, "bond_angles_degrees": [94.5, 100.4, 104.6, 113.5, 117.5, 120.5], "iao_charge": 1.71}, {"atom": "O255", "bonds_angstrom": {"Si208": 1.633, "Si206": 1.7}, "bond_angles_degrees": [126.4], "iao_charge": -0.88, "iao_charge_in_the_clean_stack": -0.91}], "distances_across_the_defect_angstrom": {"Si206–Si209": 3.65}, "new_bonds_angstrom": {"O172–Si192": 1.64, "Si206–O255": 1.7, "Si209–F267": 1.61}, "broken_bonds_angstrom": {"N8–Ga169": 2.43, "Ga169–O172": 2.52, "Si192–O255": 2.26}, "largest_move_of_a_host_atom_angstrom": {"within 5 Å": 0.72, "beyond": 0.33}, "hirshfeld_spins": {"Ga169": 0.59}, "hyperfine_couplings_MHz": [{"atom": "Ga169", "isotope": "Ga-69", "isotropic": 6456.3, "principal_values": [6382.3, 6395.7, 6590.8]}, {"atom": "O171", "isotope": "O-17", "isotropic": -110.8, "principal_values": [-137.3, -98.0, -97.0]}, {"atom": "O172", "isotope": "O-17", "isotropic": -81.1, "principal_values": [-96.4, -73.6, -73.5]}, {"atom": "O170", "isotope": "O-17", "isotropic": -57.0, "principal_values": [-74.8, -48.5, -47.6]}], "localised_orbitals": [{"eV": 2.41, "spin": "up", "filling": 1.0, "share_on_the_near_atoms": 0.71, "largest_shares": {"Ga169": 0.53, "O171": 0.09, "O172": 0.08}}], "included_correction_for_periodic_images_eV": 0.0}, {"charge": "−1", "net_spin_moment_mu_B": 0, "atoms": [{"atom": "F267", "bonds_angstrom": {"Si206": 1.599}, "iao_charge": -0.55}, {"atom": "Si206", "bonds_angstrom": {"O160": 1.589, "F267": 1.599, "O251": 1.683, "Si209": 2.367}, "bond_angles_degrees": [100.4, 100.9, 105.2, 109.4, 115.2, 123.1], "iao_charge": 1.42, "iao_charge_in_the_clean_stack": 1.72}, {"atom": "Si209", "bonds_angstrom": {"O170": 1.597, "O162": 1.597, "N5": 1.818, "Si206": 2.367}, "bond_angles_degrees": [91.0, 104.8, 109.5, 112.5, 115.2, 123.0], "iao_charge": 1.28, "iao_charge_in_the_clean_stack": 1.71}, {"atom": "N11", "bonds_angstrom": {"Ga27": 1.841, "Ga23": 1.841, "Ga24": 1.848}, "bond_angles_degrees": [117.3, 118.2, 120.3], "iao_charge": -0.93, "iao_charge_in_the_clean_stack": -0.92}], "distances_across_the_defect_angstrom": {"Si206–Si209": 2.37}, "new_bonds_angstrom": {"Si206–Si209": 2.37, "Si206–F267": 1.6}, "broken_bonds_angstrom": {"N11–Si206": 2.95}, "largest_move_of_a_host_atom_angstrom": {"within 5 Å": 0.84, "beyond": 0.13}, "localised_orbitals": [{"eV": 0.75, "spin": "both", "filling": 1.0, "share_on_the_near_atoms": 0.85, "largest_shares": {"O170": 0.19, "Si206": 0.18, "Si209": 0.15, "O160": 0.08}}, {"eV": 1.35, "spin": "both", "filling": 1.0, "share_on_the_near_atoms": 0.76, "largest_shares": {"N11": 0.56}}], "included_correction_for_periodic_images_eV": 0.05}], "higher_forms_with_the_passivant": {"charge +1": {"r²SCAN": [{"eV_higher": 0.27, "net_spin_moment_mu_B": 0, "new_bonds_angstrom": {"Si209–F267": 1.76}}]}, "charge 0": {"r²SCAN": [{"eV_higher": 0.48, "net_spin_moment_mu_B": 1, "new_bonds_angstrom": {"Si206–F267": 1.6}}, {"eV_higher": 1.08, "net_spin_moment_mu_B": 1, "new_bonds_angstrom": {"Si206–Si209": 2.38, "Si206–F267": 1.59}, "broken_bonds_angstrom": {"N11–Si206": 2.97}}]}, "charge −1": {"HSE06": [{"eV_higher": 0.05, "net_spin_moment_mu_B": 0, "new_bonds_angstrom": {"O172–Si192": 1.62, "Si206–O255": 1.66, "Si209–F267": 1.61}, "broken_bonds_angstrom": {"N8–Ga169": 4.19, "Ga136–O153": 2.91, "Ga169–O172": 3.14}}], "r²SCAN": [{"eV_higher": 0.07, "net_spin_moment_mu_B": 0, "new_bonds_angstrom": {"O172–Si192": 1.62, "Si206–O255": 1.66, "Si209–F267": 1.62}, "broken_bonds_angstrom": {"N8–Ga169": 4.12, "Ga136–O153": 2.87, "Ga169–O172": 3.1}}, {"eV_higher": 0.22, "net_spin_moment_mu_B": 0, "new_bonds_angstrom": {"Si206–Si209": 2.37, "Si209–F267": 1.61}, "broken_bonds_angstrom": {"N5–Si209": 3.04}}, {"eV_higher": 1.52, "net_spin_moment_mu_B": 0, "new_bonds_angstrom": {"Si206–F267": 1.59}}]}}, "run_times": ["r²SCAN relaxation in our DFT code, 42 runs (265 to 267 atoms): 59 to 2,345 s each on 16 vCPUs (AMD EPYC, Intel Xeon, Intel Xeon 6975P-C, Intel Xeon Platinum 8259CL).", "search of the defect's forms with the learned potential PET-MAD, 6 runs (265 to 267 atoms): 385 to 603 s each on 16 vCPUs (AMD EPYC, Intel Xeon).", "r²SCAN single point with a search for lower states in our DFT code, 6 runs (265 to 267 atoms): 203 to 795 s each on 16 vCPUs (AMD EPYC, Intel Xeon).", "r²SCAN rough single points on the proposed forms in our DFT code, 15 runs (265 to 267 atoms): 101 to 422 s each on 16 vCPUs (AMD EPYC, AMD EPYC 9755, Intel Xeon).", "relaxations with a learned potential, and not DFT, 16 runs (265 to 267 atoms): 8 to 16 s each on one shared H100.", "HSE06 relaxation in our DFT code, 6 runs (265 to 267 atoms): 371 to 1,480 s each on 16 vCPUs (AMD EPYC, Intel Xeon).", "HSE06 single point with a search for lower states in our DFT code, 4 runs (265 to 266 atoms): 36 to 69 s each on one H200.", "HSE06 relaxation in our DFT code, 3 runs (265 to 267 atoms): 599 to 826 s each on 32 vCPUs (AMD EPYC, Intel Xeon).", "HISS single point with a search for lower states in our DFT code, 4 runs (265 to 266 atoms): 51 to 93 s each on one H200.", "TASK single point with a search for lower states in our DFT code, 4 runs (265 to 266 atoms): 142 to 321 s each on 16 vCPUs (AMD EPYC, Intel Xeon).", "r²SCAN relaxation in our DFT code, 22 runs (266 atoms): 12 to 33 s each on one H100.", "r²SCAN single point with a search for lower states in our DFT code, 4 runs (266 atoms): 14 to 25 s each on one H100.", "HSE06 relaxation in our DFT code, 4 runs (266 atoms): 17 to 31 s each on one H100.", "HSE06 single point with a search for lower states in our DFT code, 3 runs (266 atoms): 40 to 45 s each on one H100.", "HISS single point with a search for lower states in our DFT code, 3 runs (266 atoms): 56 to 87 s each on one H100.", "TASK single point with a search for lower states in our DFT code, 3 runs (266 atoms): 13 to 19 s each on one H100.", "HSE06 single point with a search for lower states in our DFT code, 3 runs (267 atoms): 870 to 1,222 s each on 32 vCPUs (AMD EPYC, Intel Xeon)."]}